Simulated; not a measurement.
{"series": "Films of Mg (space group I4/mmm) with diffuse faces", "what_changes": "the face and the current's direction", "about": "These values are gathered from the members' own records, and the series may have further members that aren't given here. A pair of members is compared in the methods that have both. The methods disagree on it if two put it in opposite orders, each by more than any stated margin, and it's otherwise too close to tell if one is within that margin. Signs are counted likewise. A percentage is null where the mean size is within the margin. Agreement between methods doesn't show that they're right.", "quantities": [{"quantity": "the resistivity at 10 nm and 295 K, in µΩ cm", "methods_and_checks": ["Plane-wave PAW DFT, on perfect crystals, each at its functional's own 0 K lattice. Each film or square line is a flawless single crystal at 295 K, with the bulk's bands, and with walls that are assumed to scatter every electron diffusely. Grain boundaries, liners, surface states and confinement are left out, so the narrowest widths only show that model's limit. It's solved in the relaxation-time approximation, in which each state takes the transport time of the nearest patch of the Fermi surface in the bulk's full Boltzmann solution for scattering by phonons. A mean is over 192 evenly spread orientations, as for long grains in series. This model passed its lab check on elemental metals' films. With diffuse faces the main method differed from 16 measured rises in resistivity of thin single-crystal films, of 6 elemental metals and nearly all from one laboratory, by 39% on average (12 too low), where our limit for passing is 50%, and gave about half of the one magnet's. It differed from 12 less certain values by a factor of 1.5 on average. An earlier study of this model missed a stricter limit on more films. Lines are unchecked. No compound has a firm check. The indices count a conventional cell whose a, b and c are 3.18, 3.18 and 4.50 Å. In r²SCAN it relaxed from that space group into Fm-3m (225). In PBEsol its c axis is 23% shorter than in r²SCAN, so those two methods describe unlike structures, and the main one's needn't be the real one. In RPBE its c axis is 22% shorter than in r²SCAN, so those two methods describe unlike structures, and the main one's needn't be the real one. Its lattice has imaginary harmonic phonons at 295 K in PBEsol and RPBE, of up to 7.9i meV. Whether the real crystal keeps this structure wasn't calculated."], "members": [{"member": "(001), with the current along [100]", "r²SCAN": 7.11}, {"member": "(001), with the current at right angles to [100]", "r²SCAN": 7.11}, {"member": "(100), with the current along [001]", "r²SCAN": 7.38}, {"member": "(100), with the current at right angles to [001]", "r²SCAN": 6.72}, {"member": "(110), with the current along [1-11]", "r²SCAN": 7.15}, {"member": "(110), with the current at right angles to [1-11]", "r²SCAN": 7.15}, {"member": "(101), with the current along [11-1]", "r²SCAN": 7.12}, {"member": "(101), with the current at right angles to [11-1]", "r²SCAN": 7.1}, {"member": "(111), with the current along [10-1]", "r²SCAN": 7.01}, {"member": "(111), with the current at right angles to [10-1]", "r²SCAN": 7.35}]}]}